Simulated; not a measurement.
{"film": "amorphous In–Ga oxide (In:Ga = 1:2)", "defect": "one H in an oxygen vacancy", "series": "Single H atoms in oxygen vacancies in amorphous In–Ga oxide (In:Ga = 1:2), from site to site", "method": "Plane-wave PAW DFT in our DFT code, at the one k-point (¼, ¼, ¼) and at the film's own fixed lattice. r²SCAN found the structures, with the middle of a smooth cutoff at 330 eV in the searches and then at 540 eV. HSE06, DD-PBE0 and HISS are single points at those structures, at 510 eV. DD-PBE0 has 1/ε∞ = 0.284 of exact exchange, by the film's calculated ε∞, and HISS is a double range-separated hybrid. An even number of electrons was relaxed without spin, and then tested for a lower magnetic state in r²SCAN, but in the hybrids only at saddles with a narrow gap. \"HSE06, relaxed\" is no single point, but has each structure converged again in HSE06. At each charge DFT relaxed starting structures about the site, and for a full shell that stayed there a learned potential proposed more. The lowest form at the site was taken, which needn't be the lowest in the cell. Where hops were searched, it then settled, step by step, into any lower minimum that it reaches with its electrons kept, either over less than 0.2 eV or, if that minimum is no hop away, by a way no higher than its lowest hop. Values are for the settled form unless they say otherwise. Only forms with the H on metal were searched, and a hydroxyl beside trapped electrons may lie lower. Further electrons count as the defect's if a metal within 4.2 Å of the H has a good share of them, so their trap may be a new bond beside it. Some starts at −1 moved metals or an O by 1 to 3 Å to make room for one, and how fast such a form arises is unknown. The learned potential followed up only the first round of those starts, and only where that gave a new or lower form. A formation energy has the Fermi level at the conduction edge, counts O from ½O₂ and H from ½H₂ at rest, and has Kumagai and Oba's correction for a charge's images. A level (q/q′) is the Fermi level at which those charges tie. Levels are counted from the same method's conduction edge in the perfect cell, with its atoms at rest, so a negative one is in the gap and a positive one in the band. That edge is at Γ, from a 2×2×2 mesh. Electrons that spread over more than a quarter of the atoms are the band's, and give no value. Atoms' shares and charges, lengths and harmonic wavenumbers are r²SCAN's. A free energy adds the ideal gas and three modes for each atom that comes or goes, and no other change in the film's vibrations or edges. To see whether the glass itself had relaxed, each full shell's form was undone, with any missing O put back in the best of up to 25 holes. A form one hop away wasn't, and may include such a gain. It's the end of one of the lowest few hops, and others may end lower. In, Ga and Zn count as bonded to O within 2.65, 2.35 and 2.5 Å, and to H within 2.45, 2.2 and 2.25. A bond to O is broken or made if it passes that by 0.15 Å on both sides. Coordinates are in Å from the O, the vacant site, the H or the middle of two H.", "film's_making": "The film is modelled by 8 cubic, periodic and stoichiometric cells of 180 atoms, with no surface and no hydrogen of their own. A learned potential cooled each from a melt, at 10 K/ps from 1,900 to 700 K, at no pressure. r²SCAN relaxed the cells to zero pressure, though a cube keeps a shear stress of about 1 GPa, and aged them: it put a vacancy (neutral, and +2) or a proton at each O, or a hydride beside each metal atom, relaxed, undid that and relaxed again, and kept any form that was over 0.04 eV lower with no O–O or metal–metal bond. A wider search can still find lower ones. A sputtered or ALD film isn't made so, and its structure may differ.", "known_errors": "At 34 sites r²SCAN's search was repeated with twice the effort and another seed. Of their 60 forms, 49 kept their energy within 0.05 eV. Seven came out lower, by up to 0.4 eV (about 30% of r²SCAN's gap), and four higher, by up to 0.75. Forms in five compositions were relaxed again in cells eight times as large, in r²SCAN at the lower cutoff and with no new search. Some bare vacancies then gave their electrons to the band, and fell by 0.4 to 1.5 eV (30% of r²SCAN's gap or more), so the small cell can hold forms that a film wouldn't. They were all three neutral ones whose filled level lay within 0.3 eV of the conduction edge, three of 13 from there to 0.7, and seven of nine at +1 within 0.6, but none of 13 deeper forms. With electrons kept at the defect, 39 levels moved by 0.05 eV (root mean square; 4% of that gap), and 81 formation energies by 0.06, but 20 others, in which more than five atoms move over 0.5 Å, by 0.18 (15%). At the same structures, 16 r²SCAN levels differed in VASP by 0.04 eV, and 40 formation energies by 0.07 (root mean squares; 3 and 5% of the gap). From each method's conduction edge, 29 levels lay on average 0.57 eV higher in r²SCAN than in the RPA with G₀W₀'s edge, and 0.40 higher in HSE06 (19 and 14% of G₀W₀'s gap). DD-PBE0's and HISS's differed from the RPA's by 2 and 5% of it (root mean squares), though their gaps are 17% wider. Those tests were made before starts that rearrange the film were added at −1. With about twice the starts, that form's energy then stayed within 0.05 eV at 11 of 16 sites, fell at two, by up to 0.7 eV (about half of r²SCAN's gap), and rose at three, by up to 0.5. In cells eight times as large, 20 forms with two electrons trapped beside one H were relaxed again too. Five of the nine whose filled level lay over r²SCAN's conduction edge or within 0.3 eV of it gave them to the band, but none of 11 deeper ones. With their electrons kept, their levels moved by 0.05 eV (root mean square; 3% of r²SCAN's gap). ", "lab_check": "We found no measured thermodynamic level or formation energy of this defect in an amorphous film, so those and their trends with composition are unchecked. In crystalline ZnO, r²SCAN makes H on an O site a shallow donor, as is observed. Five of hydrogen's harmonic wavenumbers in crystalline ZnO and In₂O₃ were 5.3% from measured ones in r²SCAN (root mean square, with the stretches' anharmonicity taken out), which just misses our bar of 5%. This defect's two were 8% low and 5% high. HSE06's gap of amorphous InGaZnO₄ is 21% under measured ones, and DD-PBE0's and HISS's are 8 to 9% over.", "cell": {"atoms": "In24 Ga48 O108", "side_Å": 13.11, "film's_density_g/cm³": 5.82}, "site": "cell 7, site 105 (Ga3), an O that was chosen at random, apart from its cell's others", "that_O_in_the_perfect_film": {"its_metals_(and_how_many_O_each_has)": "Ga at 1.86 Å (5 O), Ga at 1.87 Å (4 O), Ga at 2.06 Å (5 O)", "Bader_charge_e": -1.33, "electron's_potential_energy_over_the_mean_at_O_eV": 0.11, "atoms_within_3.5_Å_xyz": "O 0.00 0.00 0.00; Ga 1.41 1.08 -0.57; Ga -0.68 -1.73 -0.17; Ga -1.79 0.84 0.57; O -2.18 -1.06 0.70; O -1.32 2.38 -0.45; O 1.43 0.03 -2.39; O -1.15 1.17 2.30; O 1.25 2.36 1.06; O 2.89 -0.12 -0.06; Ga 0.02 -0.12 2.94; Ga 2.21 -1.80 0.87; O 0.52 -2.83 0.78; O -0.45 -2.36 -1.94; O 1.69 -0.86 2.47; Ga -0.01 -0.89 -3.12; O -1.43 0.16 -3.00; Ga -0.10 3.44 0.41"}, "cell's_gap_eV": {"r²SCAN": 1.77, "HSE06": 2.87, "DD-PBE0": 3.91, "HISS": 3.87, "HSE06, relaxed": 2.91}, "calculated_static_permittivity_in_the_correction": 12.8, "charges": [{"charge": "+1", "starting_structures": "28", "hydrogen_is": "H on metal", "hydrogen": [{"nearest_O_Å": 2.686, "its_metals": "Ga at 1.55 Å (3 O)", "Bader_charge_e": -0.38}], "from_the_chosen_site_Å": 0.3, "film's_change": {"furthest_move": "Ga by 2.99 Å", "move_over_0.5_Å": "2 Ga, 1 In and 1 O", "bonds_broken": "2 In–O and 4 Ga–O", "bonds_made": "4 In–O and 5 Ga–O"}, "atoms_within_3.5_Å_xyz": "H 0.00 0.00 0.00; Ga 1.14 0.72 -0.75; Ga -2.37 0.65 0.63; O -1.71 2.02 -0.43; O 2.68 -0.34 -0.14; O -1.42 0.87 2.19; O 1.18 -0.18 -2.50; O 0.86 2.29 1.40; O -2.56 -1.18 0.48; Ga -0.19 -0.33 2.84; Ga 2.00 -2.03 0.81; O 1.47 -1.06 2.42; Ga -0.47 3.11 0.42; O 1.64 2.30 -1.51; O 0.53 -3.21 0.83; Ga -0.23 -1.11 -3.28", "H's_wavenumbers_cm⁻¹": [1944, 687, 659], "formation_energy_eV": {"r²SCAN": 2.93, "HSE06": 2.96, "DD-PBE0": 3.4, "HISS": 3.48, "HSE06, relaxed": 3.0}, "of_which_the_images'_correction_in_r²SCAN_eV": 0.08, "to_add_for_a_free_energy_eV": {"note": "Those two gases can't be in equilibrium together. In H₂, water sets a far lower potential for O, which wasn't calculated."}}, {"charge": "0", "starting_structures": "10, of which 8 gave electrons to the conduction band and 1 trapped their charge elsewhere in the film", "hydrogen_is": "H on metal", "hydrogen": [{"nearest_O_Å": 2.482, "its_metals": "Ga at 1.70 Å (3 O), Ga at 1.86 Å (4 O)", "Bader_charge_e": -0.49}], "trapped_electrons": {"of_the_highest_filled_level": "Ga with 3 O has 31% (and gains 0.47 e)"}, "from_the_chosen_site_Å": 0.34, "film's_change": {"furthest_move": "O by 1.10 Å", "move_over_0.5_Å": "1 O and 1 Ga", "bonds_broken": "1 Ga–O", "bonds_made": "1 In–O"}, "trapped_electrons'_Kohn–Sham_level_eV": {"r²SCAN": 0.11, "HSE06": -0.24, "DD-PBE0": -1.1, "HISS": -0.72, "HSE06, relaxed": -0.56}, "formation_energy_eV": {"r²SCAN": 5.56, "HSE06": 5.57, "DD-PBE0": 5.65, "HISS": 6.01, "HSE06, relaxed": 5.54}}, {"charge": "−1", "starting_structures": "115, of which 59 gave electrons to the conduction band, 4 went to another place or bonding and 5 trapped their charge elsewhere in the film", "hydrogen_is": "H on metal", "hydrogen": [{"nearest_O_Å": 2.694, "its_metals": "Ga at 1.56 Å (3 O)", "Bader_charge_e": -0.41}], "trapped_electrons": {"of_the_highest_filled_level": "Ga with 3 O has 22% (and gains 0.69 e), Ga with 3 O has 18% (and gains 0.57 e)", "closest_of_those_metals": "Ga–Ga at 2.53 Å, against 3.42 in the perfect film"}, "from_the_chosen_site_Å": 0.37, "film's_change": {"furthest_move": "Ga by 1.74 Å", "move_over_0.5_Å": "3 Ga and 3 O", "bonds_broken": "1 In–O and 5 Ga–O", "bonds_made": "2 In–O and 5 Ga–O"}, "atoms_within_3.5_Å_xyz": "H 0.00 0.00 0.00; Ga 1.25 0.89 -0.27; Ga -2.35 0.68 0.68; O -2.30 -1.18 0.78; O 2.68 -0.38 0.07; O 1.05 2.16 1.27; O 1.08 -0.29 -2.48; O -1.70 2.15 -0.26; O -1.37 0.97 2.30; Ga -0.31 -0.37 3.01; Ga 1.93 -2.16 1.01; O 1.32 -1.17 2.55; Ga -2.39 -1.73 -1.00; O 1.77 2.23 -1.41; Ga -0.43 3.09 0.67; O -2.81 -0.13 -1.72; O -0.94 -2.48 -2.08", "H's_wavenumbers_cm⁻¹": [1899, 754, 624], "trapped_electrons'_Kohn–Sham_level_eV": {"r²SCAN": -0.95, "HSE06": -1.64, "DD-PBE0": -2.58, "HISS": -2.29, "HSE06, relaxed": -1.66}, "formation_energy_eV": {"r²SCAN": 4.86, "HSE06": 4.63, "DD-PBE0": 4.27, "HISS": 4.72, "HSE06, relaxed": 4.59}, "of_which_the_images'_correction_in_r²SCAN_eV": 0.05, "to_add_for_a_free_energy_eV": {"note": "Those two gases can't be in equilibrium together. In H₂, water sets a far lower potential for O, which wasn't calculated."}}], "level_(+1/−1)_from_the_conduction_edge_eV": {"r²SCAN": 0.96, "HSE06": 0.83, "DD-PBE0": 0.44, "HISS": 0.62, "HSE06, relaxed": 0.8}, "stable_charge_at_the_conduction_edge,_before_any_hop": {"r²SCAN": "+1", "HSE06": "+1", "DD-PBE0": "+1", "HISS": "+1", "HSE06, relaxed": "+1"}, "those_methods_agree_on_it": true, "formation_energy_of_this_site's_vacancy_with_no_H,_before_any_settling_elsewhere,_by_charge_eV": {"+2": {"r²SCAN": 3.38, "HSE06": 3.52, "DD-PBE0": 4.42, "HISS": 4.55, "HSE06, relaxed": 3.56}, "0": {"r²SCAN": 4.05, "HSE06": 3.83, "DD-PBE0": 3.9, "HISS": 4.24, "HSE06, relaxed": 3.82}}, "energy_of_filling_it_from_H₂,_for_each_H,_with_electrons_at_the_conduction_edge_eV": {"from charge 0 to +1": {"r²SCAN": -1.12, "HSE06": -0.87, "DD-PBE0": -0.5, "HISS": -0.76, "HSE06, relaxed": -0.83}, "from charge +2 to +1": {"r²SCAN": -0.45, "HSE06": -0.56, "DD-PBE0": -1.02, "HISS": -1.07, "HSE06, relaxed": -0.56}}, "notes": ["At charge +1, the film doesn't go back once the defect is undone, but in r²SCAN stays 0.46 eV over where it began.", "At charge 0, in r²SCAN, HSE06 and relaxed HSE06, the highest filled level lies over the conduction edge or within 0.6 eV of it, so in a larger cell the band may take its electrons."], "note_on_the_runs": "A run of rough relaxations has up to four, with the time of all and the steps of the longest.", "run_times": ["rough r²SCAN relaxations of a search, in our DFT code, 84 runs (180 atoms): 122 to 2,298 s each on 4 vCPUs (AMD EPYC, AMD EPYC 9755, Intel Xeon).", "relaxations with a learned potential, and not DFT, 2 runs (180 atoms): 7 to 12 s each on one shared H100.", "r²SCAN relaxation and single point, in our DFT code, 5 runs (180 atoms): 203 to 946 s each on 8 vCPUs (AMD EPYC, AMD EPYC 9755).", "single points in HSE06, DD-PBE0, HISS, with the search for lower states, in our DFT code, 4 runs (180 atoms): 41 to 80 s each on one H100.", "HSE06 relaxation and single point, in our DFT code, 4 runs (180 atoms): 23 to 50 s each on one H100.", "r²SCAN force constants by finite differences, in our DFT code, 3 runs (180 atoms): 430 to 553 s each on 8 vCPUs (AMD EPYC 9755, Intel Xeon).", "the molecule O₂ in each method, in our DFT code (2 atoms): 44 s on one H200.", "the molecule H₂ in each method, in our DFT code (2 atoms): 43 s on one H200.", "rough r²SCAN relaxations of a search, in our DFT code (180 atoms): 8 s on one H200.", "r²SCAN relaxation and single point, in our DFT code (180 atoms): 14 s on one H200.", "single points in HSE06, DD-PBE0, HISS, with the search for lower states, in our DFT code (180 atoms): 48 s on one H200.", "HSE06 relaxation and single point, in our DFT code (180 atoms): 20 s on one H200.", "single points in r²SCAN, HSE06, DD-PBE0, HISS, with the search for lower states, in our DFT code (180 atoms): 136 s on one H200.", "single points in HSE06, with the search for lower states, in our DFT code (180 atoms): 41 s on one H200."]}